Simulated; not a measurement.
{"formula": "Rb3Sb2Br9", "space_group": "P-3m1", "property": "relaxed structure and ground state", "method": {"name": "PBEsol", "program": "dft", "in_general": "The crystal is relaxed with density functional theory in a plane-wave PAW code, using PBEsol, a GGA functional, with spin. DFT starts from a learned potential's guess (PET-MAD or PET-OMat) where that lies near the starting structure, and from the starting structure too where the guess goes far. A few collinear magnetic orders are tried wherever a moment survives, and the relaxation keeps the starting symmetry unless such an order lowers it. All this is at 0 K, for perfectly ordered crystals, without zero-point energy, spin–orbit coupling, a Hubbard U or long-range dispersion forces."}, "values": {"volume_Å3_per_atom": 35.8, "density_g_per_cm3": 4.04, "formation_energy_eV_per_atom": -1.132, "band_gap_eV": 1.71, "least_direct_gap_eV": 1.71, "magnetic_order": "none"}, "structure": {"cell": {"a": 7.764, "c": 9.599}, "sites": [["Rb", "1a", 0, 0, 0], ["Rb", "2d", "1/3", "2/3", 0.3392], ["Sb", "2d", "1/3", "2/3", 0.8104], ["Br", "3e", 0.5, 0, 0], ["Br", "6i", 0.167, 0.833, 0.6594]], "relaxed_in": "PBEsol", "starting_structure": "a calculated one from the Materials Project", "before_relaxation": {"space_group": "P-3m1", "cell": {"a": 7.853, "c": 9.705}, "sites": [["Rb", "1a", 0, 0, 0], ["Rb", "2d", "1/3", "2/3", 0.3326], ["Sb", "2d", "1/3", "2/3", 0.8093], ["Br", "3e", 0.5, 0, 0], ["Br", "6i", 0.1687, 0.8313, 0.6597]]}}, "notes_on_the_results": {"notes": ["Relaxed Rb₃Sb₂Br₉: space group P-3m1, 14 atoms in the primitive cell, 35.80 Å³ per atom, 4.04 g/cm³", "Neighbours: Rb1 has 12 Br (6 at 3.88 and 6 at 3.97 Å) [RbBr₁₂ cuboctahedron]. Rb2 has 12 Br (3 at 3.80, 6 at 3.88 and 3 at 3.95 Å) [RbBr₁₂ cuboctahedron]. Sb has 6 Br (3 at 2.66 and 3 at 2.89 Å) [SbBr₆ octahedron, angles 84 to 93°]. Br1 has 2 Sb at 2.89 Å (180° apart) and 4 Rb (2 at 3.88 and 2 at 3.95 Å). Br2 has 1 Sb at 2.66 Å and 4 Rb (1 at 3.80, 2 at 3.88 and 1 at 3.97 Å).", "Formation energy: −1.132 eV per atom, from bcc Rb (space group Im-3m), rhombohedral Sb (space group R-3m) and solid Br₂ (space group Cmce).", "Magnetism: no moments survive from a start with parallel spins.", "Band gap (PBEsol): 1.71 eV, direct, at Γ."]}, "run_times": {"this_calculation": ["PBEsol single point (14 atoms, 18 k-points, spin-polarised): 16 s on 4 vCPUs (Intel Xeon).", "PBEsol relaxation (14 atoms, 18 k-points, 8 steps): 23 s on 4 vCPUs (Intel Xeon).", "PBEsol relaxation (14 atoms, 100 k-points, 2 steps): 4 s on 16 vCPUs (AMD EPYC).", "PBEsol single point with band energies, 3 runs (14 atoms, 18 k-points): from 10 s (bands at 12 k-points) to 28 s (bands at 44 k-points) on 4 vCPUs (Intel Xeon), summing to 52 s.", "Together these used 7.1 vCPU-minutes."]}}